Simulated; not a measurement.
{"step": "Al(N(CH3)2)3I* → Al(N(CH3)2)3* + I*", "face": "θ-CuAl₂(001)", "about": "Part of a network of reactions for the thermal atomic layer deposition of CuAl2 on itself. The slab was cut from the crystal at rev-vdW-DF2's lattice (a = 6.044, c = 4.870 Å), and is 7.1 Å thick, with its lowest 55% of atoms held and Al outermost. In rev-vdW-DF2 it had the lowest surface energy of 29 endings of 9 low-index faces that aren't polar, each in its smallest cell, at chemical potentials midway between those of the film's equilibria with its two neighbouring solids. In rev-vdW-DF2's tests of this slab with Cl, CO and an adatom, a finer k-mesh than the energies' moved an energy of adsorption by up to 0.07 eV (5.8%), a wider cell (where the site was the same) by 0.02 eV (1.8%), and more held layers by 0.10 eV (8.0%), where the percentages are of those energies' mean size. The film is taken to be this form of the crystal, though it may grow in another, or be amorphous.", "method": "Plane-wave PAW DFT in our DFT code. rev-vdW-DF2 made the structures and vibrations, from starts that learned potentials proposed, and r²SCAN+rVV10, optB88-vdW and RPBE are single points on those structures. optB88-vdW is close kin to rev-vdW-DF2, so their agreement shows little, and RPBE has no dispersion, so it binds large fragments too weakly. A star marks what is adsorbed. Each fragment is alone in its cell on a clean face, where a film that grows is crowded and rough. Energies are electronic, with no zero-point energy unless they say so. The slab is Al80Cu30, with its lowest 60 atoms held, in a cell of 1.83 nm² by 27.5 Å, with a dipole correction. Its k-mesh is 2×2 shifted for structures and 3×3 for energies, which are extrapolated from a Gaussian smearing of 0.2 eV. Each energy had a search for lower electronic states. rev-vdW-DF2's also tested for a magnet, and the other methods have spin only where it found one. Wavenumbers are with the slab held still, so by the reduced mass the stretch of a bond to one of its atoms is too low, by up to about half where that atom is much the lighter. Reactants and products are each at their lowest found, and apart, from runs that aren't among those timed here. For a metal complex that any cycle doses, a whole silane, H2, O2, O3 and N2O, that is only among the forms in which it lands from the gas. Atoms count as bonded within 1.22 times the sum of their covalent radii plus 0.1 Å, and hollows of different stacking aren't told apart.", "search": "The learned potential PET-MAD began 18 scans and 40 guesses with the bonds half made, and refined the lowest, which it also tried at 24 other places. Another learned potential climbed from 32 copies of the lowest tops. DFT tried 2 of the lowest paths, and a lower one may exist. Moves between sites and conformers are taken to be faster than the step. One calculator jumped between all these structures, which is the likely cause of any warning on its trajectory's energy.", "known_errors": ["Against 15 barriers of small molecules on Ru, Rh, Ir and NiAl, derived from measurements (three are those of functionals that match molecular beams, one of them RPBE), the mean absolute error was 0.41 eV (46% of the mean size) in rev-vdW-DF2, 0.50 (55%) in r²SCAN+rVV10, 0.35 (39%) in optB88-vdW and 0.16 (18%) in RPBE. On average rev-vdW-DF2 put the 7 from the gas 0.56 eV (77%) too low, the 5 splittings on the surface 0.29 eV (31%) too low and the 3 recombinations 0.28 eV (22%) too high. In rev-vdW-DF2, 29 differences between them of over 0.2 eV (0.87 on average) were 58% off, and 86% had the right sign. So rev-vdW-DF2 missed our pass mark (0.2 eV and 25%, with differences under 50% off and 85% right in sign). RPBE met it. Trends between faces are barely tested. No measured case had a halogen, a precursor or a large ligand, or was on Mo or a silicide.", "In all 26 whole reactions that were checked against tabulated enthalpies (of metal halides, carbonyls and RuO₄), all four methods put the way from the gaseous precursor to the film too far uphill, by a mean 1.6 to 1.9 eV a molecule (47% to 57% of the mean size). Their spread doesn't show this error, and how it's shared among the steps is unknown.", "A random 162 steps were searched again on PET-MAD alone, about three times as hard and from another seed. In rev-vdW-DF2 its top was over 0.1 eV lower (about 14% of a typical barrier) in 24, and that much higher in 11. Only 10 of the lower ones were converged saddles that lead to the products, and those were at most 0.5 eV lower.", "As a test of the program alone, VASP made r²SCAN+rVV10 single points on the same structures for 1099 steps of smaller fragments without spin. Its barriers differed from our DFT code's by a mean 0.004 eV (0.6% of their mean size), and by at most 0.03."], "outcome": "The top is a saddle that was converged on DFT's forces, with a negative curvature along its mode. DFT relaxations from its two sides gave the structures before and after it. Those could stop at 0.05 eV/Å, so either may be a shelf and no true minimum.", "top_above_the_reactants_eV": {"rev-vdW-DF2": 0.82, "r²SCAN+rVV10": 0.92, "optB88-vdW": 0.83, "RPBE": 0.56, "range": "0.36 eV, 46% of their mean size (0.10 eV without RPBE)"}, "reaction_energy_eV": {"rev-vdW-DF2": 0.12, "r²SCAN+rVV10": 0.03, "optB88-vdW": 0.16, "RPBE": -0.22, "range": "0.38 eV, 287% of their mean size (0.13 eV without RPBE)", "signs": "differ, but only by RPBE's"}, "rates": {"about": "By transition-state theory, at kT/h over the highest in free energy of the top and the two sides, with no tunnelling, diffusion or count of equivalent paths. Where two fragments meet, a constant is per site, and is to be multiplied by both coverages. The adsorbate's atoms vibrate harmonically on a rigid slab, with imaginary modes and those under 50 cm⁻¹ raised to that, which understates the entropy of what is loosely bound.", "°C": [200, 300, 400], "forward": {"rev-vdW-DF2_zero_point_change_to_the_top_eV": -0.05, "rev-vdW-DF2_prefactor_over_the_top_at_300_°C_per_s": "1.6e+13", "log10_rate_constant_per_s": {"rev-vdW-DF2": [4.9, 6.4, 7.5], "r²SCAN+rVV10": [3.8, 5.5, 6.7], "optB88-vdW": [4.9, 6.4, 7.4], "RPBE": [7.7, 8.7, 9.4], "range": [3.9, 3.2, 2.7], "range_without_RPBE": [1.1, 0.9, 0.8]}}, "backward": {"rev-vdW-DF2_zero_point_change_to_the_top_eV": 0.02, "rev-vdW-DF2_prefactor_over_the_top_at_300_°C_per_s": "4.9e+11", "log10_rate_constant_per_s": {"rev-vdW-DF2": [4.1, 5.4, 6.3], "r²SCAN+rVV10": [2.0, 3.7, 4.9], "optB88-vdW": [4.4, 5.7, 6.6], "RPBE": [3.3, 4.7, 5.8], "range": [2.4, 2.0, 1.7], "range_without_RPBE": [2.4, 2.0, 1.7]}}}, "in_rev-vdW-DF2": {"apart": {"Al(N(CH3)2)3I*": "Al to 2 Al; N to 1 Al (×3)", "Al(N(CH3)2)3*": "Al to 3 Al; N to 1 Al (×2)", "I*": "I to 2 Al"}, "along_the_path": {"before": {"eV_against_the_top_on_the_structures_mesh": -0.26, "parting_Al1–I29_Å": 2.62, "bonded": "N to 1 Al (×2); I to 1 Al"}, "top": {"eV_against_the_top_on_the_structures_mesh": 0.0, "parting_Al1–I29_Å": 2.83, "bonded": "Al to 1 Al; N to 1 Al (×2); I to 1 Al"}, "after": {"eV_against_the_top_on_the_structures_mesh": -0.78, "parting_Al1–I29_Å": 5.38, "bonded": "Al to 3 Al; N to 1 Al (×2); I to 1 Al"}}, "at_the_top": {"bonds_to_the_slab_Å": {"Al1–Al(s)": [3.01], "N15–Al(s)": [2.06], "N24–Al(s)": [2.04], "I29–Al(s)": [2.89]}, "own_bonds_Å": {"Al1–N6": 1.83, "C2–N6": 1.46, "N6–C7": 1.45, "Al1–N15": 1.95, "C11–N15": 1.49, "N15–C16": 1.49, "Al1–N24": 1.99, "C20–N24": 1.49, "N24–C25": 1.49, "Al1–I29": 2.83}, "bader_charge_e": -1.09, "bader_charges_e": {"Al1": 2.25, "C2": 0.34, "N6": -1.37, "C7": 0.36, "C11": 0.28, "N15": -1.51, "C16": 0.27, "C20": 0.27, "N24": -1.48, "C25": 0.26, "I29": -0.71}, "work_function_eV": {"clean": 4.06, "with_it": 3.66}, "largest_move_of_a_slab_atom_Å": 0.56, "wavenumbers_cm-1": "36i 33 57 63 72 76 95 116 129 143 160 181 184 200 215 223 226 231 245 249 256 263 303 316 340 364 370 398 450 481 519 543 606 860 874 963 989 1002 1055 1061 1066 1073 1077 1082 1120 1128 1131 1139 1189 1193 1245 1366 1375 1392 1395 1406 1409 1415 1418 1422 1426 1432 1433 1441 1446 1450 1455 1458 1469 2817 2838 2866 2869 2874 2886 2899 2910 2949 2958 2967 2968 2990 2997 3009 3013 3032 3040", "structure_Å": "Al1 0.00 0.00 2.96; C2 -0.28 -1.54 5.36; H3 0.67 -1.91 5.79; H4 -0.60 -2.29 4.62; H5 -1.03 -1.54 6.18; N6 -0.15 -0.22 4.78; C7 0.37 0.70 5.78; H8 -0.29 0.71 6.67; H9 1.38 0.41 6.13; H10 0.42 1.73 5.41; C11 2.30 1.74 2.96; H12 2.74 2.69 2.62; H13 2.29 1.74 4.06; H14 2.93 0.92 2.62; N15 0.92 1.63 2.41; C16 0.18 2.85 2.81; H17 0.79 3.74 2.59; H18 -0.05 2.86 3.89; H19 -0.76 2.94 2.24; C20 -2.67 1.13 3.18; H21 -2.45 2.15 2.83; H22 -3.75 0.96 3.05; H23 -2.41 1.05 4.25; N24 -1.91 0.12 2.40; C25 -2.49 -1.20 2.79; H26 -2.49 -1.30 3.88; H27 -3.53 -1.28 2.43; H28 -1.92 -2.03 2.34; I29 2.12 -1.87 2.83; Al(s) 0.90 1.26 0.38; Al(s) -2.15 0.43 0.40; Al(s) 3.08 -1.31 0.17"}}, "notes": ["Whatever has over nine atoms other than H is in a wider cell than the rest. Each energy is taken against its own cell's clean slab."], "run_times": ["a search for a fragment's poses with the learned potential PET-MAD (139 atoms): 1,609 s on 16 vCPUs (Intel Xeon).", "a search for a step's saddles with the learned potential PET-MAD (139 atoms): 1,534 s on 16 vCPUs (AMD EPYC).", "rev-vdW-DF2 search for a saddle and its ends in our DFT code, with the learned potential PET-MAD choosing the steps (139 atoms): 1,400 s on 16 vCPUs (AMD EPYC).", "rev-vdW-DF2 relaxation of a slab in our DFT code (110 atoms): 31 s on 16 vCPUs (AMD EPYC).", "rev-vdW-DF2 single point on a slab in our DFT code, with a search for lower electronic states, 3 runs (110 to 139 atoms): 26 to 462 s each on 16 vCPUs (AMD EPYC, Intel Xeon).", "r²SCAN+rVV10 single point on a slab in our DFT code, with a search for lower electronic states, 2 runs (110 to 139 atoms): 165 to 213 s each on 16 vCPUs (AMD EPYC).", "optB88-vdW single point on a slab in our DFT code, with a search for lower electronic states, 2 runs (110 to 139 atoms): 61 to 303 s each on 16 vCPUs (AMD EPYC, Intel Xeon).", "RPBE single point on a slab in our DFT code, with a search for lower electronic states, 2 runs (110 to 139 atoms): 47 to 80 s each on 16 vCPUs (AMD EPYC).", "searches for saddles and their ends with a learned potential, and not DFT (139 atoms): 25 s on one shared H100.", "rev-vdW-DF2 force constants of an adsorbate by finite differences in our DFT code, 5 runs (139 atoms): 1,368 to 2,874 s each on 16 vCPUs (Intel Xeon)."]}